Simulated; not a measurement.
{"formula": "Sc3MgNi", "space_group": "P2_1/m", "property": "magnetic ground state among collinear orders", "method": {"name": "r²SCAN", "program": "dft", "known_error": "On metals with no moment on V to Ni or in an f shell in our tests, it told rightly whether a magnet has a net moment or is an antiferromagnet in 4 of 7, gave moments to 7 of 18 that have no magnetic order, and made weak magnets' moments several times too large. Its competing phases and elements may have used any of our builds. Put on one zero, their energies agreed within 0.13 meV per atom in nine of ten, but about one magnetic run in fifty ended in another state."}, "notes": ["The moments are spins alone, and a site's is that within a sphere whose radius is about 0.4 of its atom's shortest bond.", "A label such as Sc1 counts that element's sites, in the structure's order.", "r²SCAN can give a metal moments that are too large, or that the real one lacks, and can choose the wrong order."], "caution": "Some of these results are doubtful; see the notes after them.", "structure": {"cell": {"a": 8.112, "b": 3.453, "c": 8.549, "beta": 115.01}, "sites": [["Sc", "2e", 0.0152, 0.25, 0.1728], ["Sc", "2e", 0.6388, 0.25, 0.7739], ["Sc", "2e", 0.7871, 0.25, 0.4577], ["Mg", "2e", 0.3239, 0.25, 0.896], ["Ni", "2e", 0.3765, 0.25, 0.4424]], "relaxed_in": "r²SCAN", "starting_structure": "a calculated one from the Alexandria database"}, "values": {"magnetic_order": "antiferromagnetic", "kind_of_order_is_decided_in_this_method": true, "net_moment_μB_per_formula_unit": 0.0, "site_moments_μB": {"Sc1": [0.27, -0.27], "Sc2": [0.09, -0.09], "Sc3": [0.07, -0.07]}, "list_of_orders": [{"order": "the ground state's order (spins opposed in none of the Sc1–Sc1 pairs at 3.34 Å, none at 5.90 Å, none at 5.96 Å and all at 7.68 Å)", "energy_meV_per_magnetic_atom": -6.4}, {"order": "spins opposed in none of the Sc1–Sc1 pairs at 3.34 Å, none at 5.90 Å, all at 5.96 Å and none at 7.68 Å", "energy_meV_per_magnetic_atom": -1.0}, {"order": "parallel spins", "energy_meV_per_magnetic_atom": 0}, {"order": "spins opposed in all of the Sc1–Sc1 pairs at 3.34 Å, all at 5.90 Å, none at 5.96 Å and none at 7.68 Å", "energy_meV_per_magnetic_atom": 2.3}]}, "ground_state": {"method": "r²SCAN", "program": "dft", "energy_above_hull_meV_per_atom": 84}, "notes_on_the_results": {"notes": ["By their coarse meshes of k-points, the list's energies can be several meV off.", "Spins are parallel out to 6.91 Å, and opposed in all of the Sc1–Sc1 pairs at 7.68 Å and in none at 7.70 Å. The spins form alternating (100) layers, 7.4 Å apart.", "This is the lowest state found from 11 collinear starts. The list's distances and energies, per magnetic atom, are from rougher runs with fewer k-points, on the structure relaxed from parallel spins. With the two compared states relaxed and with the full k-points, this state lies 8.2 meV per magnetic atom below parallel spins. The list leaves out further states, from +6.3 up. The atoms that count as magnetic here are 1/3 of the Sc."]}}